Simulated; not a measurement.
{"formula": "Pd2InGa2", "space_group": "P-3m1", "property": "Bader charges", "method": {"name": "r²SCAN, with Bader's analysis of the density", "program": "our DFT code", "known_error": "In our tests on over 100 crystals, our DFT code's and VASP's mean charges of an element differed by 0.01 e in the median, and by about 0.3 e at most, in perchlorates, where our DFT code's match a calculation with all the electrons."}, "notes": ["A Bader charge is not an oxidation state: in a salt it's usually smaller, and in an alloy it also counts how the atoms share the space.", "Our own script averages the atoms' charges, and gives any maximum of the density on a bond between two like atoms of a non-metal or metalloid to those atoms.", "Electrons between the atoms, as in an electride, count as an atom's unless the density has a maximum there."], "structure": {"cell": {"a": 4.48, "c": 5.113}, "sites": [["Pd", "2d", "1/3", "2/3", 0.1549], ["In", "1a", 0, 0, 0], ["Ga", "2d", "1/3", "2/3", 0.642]], "relaxed_in": "r²SCAN", "starting_structure": "a calculated one from the Alexandria database"}, "values": {"mean_charges_e": {"Pd": -0.73, "In": 0.68, "Ga": 0.39}, "mean_basin_volumes_Å3": {"Pd": 19.2, "In": 17.7, "Ga": 16.4}}, "ground_state": {"method": "r²SCAN", "program": "our DFT code", "energy_above_hull_meV_per_atom": 54, "magnetic_order": "none"}, "run_times": {"this_property": ["Our DFT code, r²SCAN single point with Bader charges (5 atoms, 1,152 k-points): 18 s on 4 vCPUs (AMD EPYC)."]}}